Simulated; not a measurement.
{"formula": "Mo3Te2Se2S2", "space_group": "P3m1", "property": "phonon spectrum", "method": {"name": "harmonic phonons by finite displacements in r²SCAN+rVV10", "program": "Our DFT code for the forces and phonopy 4.13 for the interpolation, with our own scripts for the force constants and sums", "known_error": "In our tests of r²SCAN, 11 of 136 crystals with a measured structure had an imaginary mode, and in 7 crystals whose lowest mode was at 20i to 73i cm⁻¹, VASP's lay within 9 cm⁻¹ of it."}, "notes": ["The force constants are from frozen waves at 4 distinct wavevectors, on a superlattice that is at least 6 Å across. The softest waves were calculated again with more k-points.", "The electrons are smeared by 0.15 eV, which weakens any anomaly that comes from the Fermi surface.", "The zone's boundary is listed only where a wave doubles the cell.", "In a metal an imaginary mode can depend on the functional: in our test on a compound without moments, one of about 70i cm⁻¹ in r²SCAN was a real 75 in PBEsol.", "The k-points can move a metal's low modes far: in our tests a denser mesh raised one by half in one metal, and made a large imaginary one real in another.", "The dispersion's lines are in the reciprocal axes of the conventional cell, and run from Γ up to the wave that doubles the primitive cell. A point with * is interpolated, which is least sure for the lowest branches, and can make a real mode imaginary. On a superlattice under 10 Å across, a low mode with * can be off by half or more, as one was in our test of HfVGe.", "A negative frequency is an imaginary one.", "The values leave out spin–orbit coupling."], "caution": "Some of these results are doubtful; see the notes after them.", "values": {"has_imaginary_modes": true, "most_imaginary_frequency_cm-1": -9, "most_imaginary_at": "A", "highest_frequency_cm-1": 442, "optical_frequencies_at_gamma_cm-1": [4, 4, 25, 25, 31, 44, 119, 119, 167, 167, 175, 239, 239, 245, 267, 267, 285, 285, 295, 352, 353, 353, 398, 441], "frequencies_at_zone_boundary_cm-1": {"A": [-9, -9, 12, 12, 19, 21, 25, 25, 46, 119, 119, 167, 167, 175, 239, 239, 245, 267, 267, 285, 285, 295, 352, 353, 353, 398, 442], "M": [90, 94, 107, 127, 133, 139, 145, 158, 162, 166, 182, 185, 202, 212, 218, 243, 253, 273, 278, 279, 291, 293, 303, 326, 327, 348, 384], "L": [90, 94, 107, 127, 133, 139, 145, 158, 162, 166, 182, 185, 202, 212, 218, 243, 253, 273, 278, 279, 291, 293, 303, 326, 327, 348, 384]}, "dispersion_cm-1": {"(ζ, 0, 0)": {"ζ = 0": [0, 0, 0, 4, 4, 25, 25, 31, 44, 119, 119, 167, 167, 175, 239, 239, 245, 267, 267, 285, 285, 295, 352, 353, 353, 398, 441], "ζ = 1/4*": [63, 74, 78, 82, 90, 96, 99, 118, 130, 147, 153, 163, 175, 192, 223, 241, 250, 273, 282, 283, 290, 293, 325, 340, 341, 393, 400], "ζ = 1/2": [90, 94, 107, 127, 133, 139, 145, 158, 162, 166, 182, 185, 202, 212, 218, 243, 253, 273, 278, 279, 291, 293, 303, 326, 327, 348, 384]}, "(ζ, ζ, 0)": {"ζ = 0": [0, 0, 0, 4, 4, 25, 25, 31, 44, 119, 119, 167, 167, 175, 239, 239, 245, 267, 267, 285, 285, 295, 352, 353, 353, 398, 441], "ζ = 1/3*": [85, 131, 133, 138, 152, 155, 160, 165, 167, 169, 194, 197, 201, 207, 209, 243, 256, 270, 275, 286, 292, 293, 294, 301, 327, 336, 381], "ζ = 1/2": [90, 94, 107, 127, 133, 139, 145, 158, 162, 166, 182, 185, 202, 212, 218, 243, 253, 273, 278, 279, 291, 293, 303, 326, 327, 348, 384]}, "(0, 0, ζ)": {"ζ = 0": [0, 0, 0, 4, 4, 25, 25, 31, 44, 119, 119, 167, 167, 175, 239, 239, 245, 267, 267, 285, 285, 295, 352, 353, 353, 398, 441], "ζ = 1/4*": [-8, -8, 10, 10, 10, 25, 25, 28, 45, 119, 119, 167, 167, 175, 239, 239, 245, 267, 267, 285, 285, 295, 352, 353, 353, 398, 441], "ζ = 1/2": [-9, -9, 12, 12, 19, 21, 25, 25, 46, 119, 119, 167, 167, 175, 239, 239, 245, 267, 267, 285, 285, 295, 352, 353, 353, 398, 442]}}, "density_of_states": {"bin_width_cm-1": 25, "percent_of_modes": [0, 2, 3, 8, 7, 9, 12, 8, 6, 5, 6, 16, 4, 7, 2, 4, 1, 0], "percent_imaginary": "<0.1"}, "mean_frequency_cm-1": null, "zero_point_energy_meV_per_atom": null, "vibrational_entropy_J_per_K_mol_atoms": null, "isochoric_heat_capacity_J_per_K_mol_atoms": null}, "structure": {"cell": {"a": 3.329, "c": 20.526}, "sites": [["Mo", "1a", 0, 0, 0], ["Mo", "1a", 0, 0, 0.3675], ["Mo", "1b", "1/3", "2/3", 0.6747], ["Te", "1b", "1/3", "2/3", 0.0916], ["Te", "1b", "1/3", "2/3", 0.9083], ["Se", "1b", "1/3", "2/3", 0.2872], ["Se", "1b", "1/3", "2/3", 0.4479], ["S", "1a", 0, 0, 0.6012], ["S", "1a", 0, 0, 0.7482]], "relaxed_in": "r²SCAN+rVV10", "starting_structure": "a calculated one from the Alexandria database"}, "ground_state": {"method": "r²SCAN+rVV10", "program": "our DFT code", "energy_above_hull_meV_per_atom": 67, "magnetic_order": "none"}, "notes_on_the_results": {"notes": ["There are imaginary modes at 1 of the 4 wavevectors that were calculated. The lowest calculated mode is 9i cm⁻¹ at A. It has 37% of its kinetic energy on Mo, 31% on Te and 26% on Se, and moves the atoms mostly perpendicular to c. So the crystal, as calculated, would probably distort at 0 K, unless zero-point motion prevents it. Heat can make such a structure stable, which harmonic phonons can't show.", "The sums over the modes don't count as values, since they need every mode to be real. With every imaginary mode taken as a real one of the same size, the sums over the zone give a mean frequency of 213 cm⁻¹, a zero-point energy of 39.6 meV per atom, and at 298 K an entropy of 28.6 and a heat capacity of 22.6 J/(K·mol of atoms). The lowest gap in the spectrum runs from 256 to 267 cm⁻¹.", "It's calculated as a metal, without LO–TO splitting, so if the real crystal has a gap, the top of each band of modes may be too low.", "The remaining notes are on the crystal's structure and ground state.", "The ground state's bands, in r²SCAN+rVV10, touch or overlap only slightly, and that functional can close a real gap."]}, "run_times": {"this_property": ["Our DFT code, r²SCAN+rVV10 single point, 74 runs: from 25 s (9 atoms, 1,800 k-points) to 2.7 min (18 atoms, 900 k-points) on 16 vCPUs, summing to 95 min.", "phonopy, phonon spectrum and thermal properties from given force constants (9 atoms): 2 s on 4 vCPUs (AMD EPYC).", "phonopy, phonon density of states from given force constants (9 atoms): 1 s on 4 vCPUs (AMD EPYC).", "phonopy, phonon dispersion from given force constants (9 atoms): 1 s on 4 vCPUs (AMD EPYC).", "Together these used 25 vCPU-hours."]}}